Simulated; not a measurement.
{"formula": "Hf2Pd2AlSb", "space_group": "I-42d", "property": "core-level shift in X-ray photoemission", "of": {"line": "Al 2p", "reference": "aluminium, in space group 225"}, "method": {"name": "r²SCAN without spin–orbit coupling, with a core electron taken out of one atom in a supercell of 48 atoms, and the valence electrons relaxed (ΔSCF). Our own script subtracts the reference crystal's result", "program": "VASP 6.6.1, with our DFT code and pydefect 0.10.1 for a charged supercell's images", "known_error": "In our tests on 31 lines of mostly covalent crystals with a gap and no oxygen or halogen, it missed the measured shifts by 0.3 eV on average, usually too high, and by about 0.9 in diamond, AlN and ZnS, while in ionic oxides most shifts were about 1 eV too high."}, "notes": ["The hole leaves the supercell charged. The screening part includes a correction of +0.11 eV for its periodic images, with the electrons' permittivity of 17.9 to 18.2 that our DFT code gives in r²SCAN.", "Counted from the valence band's top, as the known error's measurements of such crystals are too, a shift tells as much of that top as of the atom's charge. Counted from the Fermi level, as most spectra are, the line would lie higher by up to that top's real distance from the conduction band. The top is r²SCAN's, whose error differs between kinds of state, so a small shift between two crystals with unlike tops may be the functional's.", "If the valence band's top is mainly of the p states of Sb, spin–orbit coupling would raise it, and the shift with it, by tenths of an eV.", "A positive shift is a higher binding energy than the reference's. The initial-state part is from the level's depth in the ground state, and the screening part is positive where the hole is screened less well than in the reference. Satellites, vibrations and surfaces are left out.", "The level's depth is from the crystal's own cell, and the screening part from two runs of the supercell with the same settings, with the hole and without. There the hole's atom is a species of its own, and the others may have softer PAW files.", "The reference was calculated at its measured structure.", "The remaining notes are on the crystal's structure and ground state.", "In an intermetallic compound, boride, carbide or silicide of a transition metal, the gap in r²SCAN can be too wide as well as too narrow."], "structure": {"cell": {"a": 6.245, "c": 12.492}, "sites": [["Hf", "8c", 0, 0, 0.2449], ["Pd", "8d", 0.2425, 0.25, 0.125], ["Al", "4a", 0, 0, 0], ["Sb", "4b", 0, 0, 0.5]], "relaxed_in": "r²SCAN", "starting_structure": "a calculated one from the Open Quantum Materials Database"}, "values": {"binding_energy_from_the_valence_band_top_eV": 71.71, "binding_energy_shift_eV": -0.99, "initial_state_part_eV": -1.37, "screening_part_eV": 0.38, "counted_from": "the valence band's top", "reference_counted_from": "the Fermi level"}, "ground_state": {"method": "r²SCAN", "program": "our DFT code", "energy_above_hull_meV_per_atom": 0, "magnetic_order": "none"}, "run_times": {"this_property": ["Our DFT code, r²SCAN DFPT permittivity and Born charges with their ground state (12 atoms, 147 k-points, further k-points of its own for the field's response): 78 s on 16 vCPUs (AMD EPYC).", "pydefect, image-charge correction: 1 s on 4 vCPUs (Intel Xeon).", "Its runs, timed or not, include those on its reference."]}}